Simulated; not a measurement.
{"formula": "ErPdBi", "space_group": "F-43m", "property": "relaxed structure and ground state", "method": {"name": "revPBE+D3", "program": "our DFT code", "in_general": "The crystal is relaxed with density functional theory in our DFT code, a plane-wave PAW code, using revPBE+D3, with spin. That is revPBE, a GGA functional, with the D3(BJ) correction for dispersion forces. DFT starts from a learned potential's guess (PET-MAD or PET-OMat) where that lies near the starting structure, and from the starting structure too where the guess goes far. A few collinear magnetic orders are tried wherever a moment survives, and the relaxation keeps the starting symmetry unless such an order lowers it. All this is at 0 K, for perfectly ordered crystals, without zero-point energy, spin–orbit coupling or a Hubbard U.", "caveats": ["Holding 4f in the core can leave false steps in formation energy against La and Lu, which keep it in the valence. We haven't measured them in revPBE+D3. A frozen 4f shell overstates the lanthanides' contraction. In our r²SCAN tests against measured cells, insulators' volumes were typically 2% too large with Pr or Nd and 1 to 2% too small with Dy to Tm, against 0.5% too large with Y, La or Lu.", "Our PAW files hold the 4f electrons of Er in the core, as those of a trivalent ion, so its 4f moments and levels are left out unless a method treats that shell by name."]}, "notes": ["Er is calculated as trivalent, with its 4f electrons held in the core, so their moment and levels are left out. Its PAW file is pslibrary's, regenerated by Quantum ESPRESSO 7.5's atomic code with an added f projector that was set by agreement with VASP.", "Holding 4f in the core can leave false steps in formation energy against La and Lu, which keep it in the valence. We haven't measured them in revPBE+D3. A frozen 4f shell overstates the lanthanides' contraction. In our r²SCAN tests against measured cells, insulators' volumes were typically 2% too large with Pr or Nd and 1 to 2% too small with Dy to Tm, against 0.5% too large with Y, La or Lu."], "structure": {"cell": {"a": 6.572}, "sites": [["Er", "4a", 0, 0, 0], ["Pd", "4c", 0.25, 0.25, 0.25], ["Bi", "4b", 0.5, 0.5, 0.5]], "relaxed_in": "revPBE+D3", "starting_structure": "a calculated one from the Materials Project", "before_relaxation": {"space_group": "F-43m", "cell": {"a": 6.642}, "sites": [["Er", "4a", 0, 0, 0], ["Pd", "4c", 0.25, 0.25, 0.25], ["Bi", "4b", 0.5, 0.5, 0.5]]}}, "values": {"volume_Å3_per_atom": 23.66, "density_g_per_cm3": 11.29, "formation_energy_eV_per_atom": -0.898, "band_gap_eV": 0.0, "magnetic_order_without_4f_moments": "none"}, "notes_on_the_results": {"notes": ["Relaxed ErPdBi: space group F-43m, 3 atoms in the primitive cell, 23.66 Å³ per atom, 11.29 g/cm³", "Neighbours: Er has 4 Pd at 2.85 Å and 6 Bi at 3.29 Å. Pd has 4 Er at 2.85 Å and 4 Bi at 2.85 Å. Bi has 4 Pd at 2.85 Å and 6 Er at 3.29 Å.", "Formation energy: −0.898 eV per atom, from hcp Er (space group P6_3/mmc), fcc Pd (space group Fm-3m) and rhombohedral Bi (space group R-3m).", "Magnetism: no moments. No lower state came from starting with parallel spins. Er's 4f moment is left out, since its 4f electrons are held in the core.", "Band gap (revPBE+D3): none, or under 0.05 eV, as the valence and conduction bands touch or nearly do. The density of states at the Fermi level, averaged over about 0.1 eV, is under 0.02 per eV per atom."]}, "run_times": {"this_calculation": ["The learned potential PET-OMat, first guess at the structure, which DFT may not use (3 atoms): 15 s on 4 vCPUs (AMD EPYC).", "Our DFT code, revPBE+D3 single point, 4 runs (3 atoms): from 2 s (432 k-points, light settings) to 5 s (432 k-points, spin-polarised, light settings) on 4 vCPUs (Intel Xeon), summing to 14 s.", "Our DFT code, revPBE+D3 relaxation, 2 runs (3 atoms): 13 s (8×8×8 k-mesh, 5 steps) and 29 s (14×14×14 k-mesh, 4 steps) on 4 vCPUs (Intel Xeon).", "Our DFT code, revPBE+D3 single point with band energies, 3 runs (3 atoms, 9×9×9 k-mesh): from 4 s (bands at 2 k-points) to 11 s (bands at 332 k-points) on 4 vCPUs (Intel Xeon), summing to 21 s.", "s-dftd3, D3 dispersion energies at several volumes (3 atoms): 1 s on 4 vCPUs (AMD EPYC).", "Together these used 6.2 vCPU-minutes."]}}